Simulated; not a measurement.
{"formula": "LiAg5F8", "space_group": "C2", "property": "altermagnetism and spin splitting", "method": {"name": "r²SCAN", "program": "dft", "known_error": "Its classing of a given order agreed with a second analysis for all 137 antiferromagnets in our tests, and r²SCAN overstated the largest splitting by 40% in the one metal that we set against photoemission (Yang et al., arXiv:2405.12575)."}, "notes": ["These values belong to the calculated collinear order, which may well not be the real one, and another order would have others.", "The remaining notes are on the crystal's structure and ground state.", "r²SCAN can choose the wrong magnetic order, or give one to a crystal that really has none."], "caution": "The crystal's structure or ground state is in some doubt; see the notes after the results.", "values": {"is_altermagnet": true, "largest_spin_moment_within_a_sphere_μB": 0.44, "wave_type": "d", "mean_splitting_in_the_top_1_eV_of_filled_states_eV": 0.018, "mean_splitting_in_the_bottom_1_eV_of_empty_states_eV": 0.038, "largest_splitting_in_those_filled_states_eV": 0.088, "is_clearly_below_other_sorts_of_order": false, "best_other_order_less_best_altermagnet_meV_per_magnetic_atom": 0.4}, "structure": {"cell": {"a": 9.539, "b": 6.957, "c": 6.952, "beta": 126.56}, "sites": [["Li", "2a", 0, 0, 0], ["Ag", "2b", 0, 0.8988, 0.5], ["Ag", "4c", 0.1684, 0.5063, 0.9445], ["Ag", "4c", 0.214, 0.2442, 0.5304], ["F", "4c", 0.0439, 0.8172, 0.8395], ["F", "4c", 0.0933, 0.2065, 0.7848], ["F", "4c", 0.1528, 0.4643, 0.2327], ["F", "4c", 0.2494, 0.0509, 0.2759]], "relaxed_in": "r²SCAN", "starting_structure": "a calculated one from the Alexandria database"}, "ground_state": {"method": "r²SCAN", "program": "dft", "energy_above_hull_meV_per_atom": 33, "magnetic_order": "antiferromagnetic", "kind_of_order_is_decided_in_this_method": false}, "notes_on_the_results": {"notes": ["In the calculated order, spins are opposed in all of the Ag2–Ag2 pairs at 3.70 Å and in all at 3.72 Å. An element's sites are numbered as they come in the structure. The real crystal's pattern can be another.", "It is an altermagnet, of d-wave type. No translation or inversion takes one spin's atoms to the other's, but a twofold rotation does. So the two spins' bands are split, with a sign that changes across two surfaces through Γ. Of the orders that were searched, the best that isn't an altermagnet lies 1.9 meV per magnetic atom higher. That compares the best order of each sort on the structure and k-points of the search's rougher runs, and so leaves out what each gains by relaxing. An order that alternates from cell to cell is no altermagnet. For each of the 5 distinct ways to double the cell, the one that is most like this order was also run, with no atom moved from this order's own relaxed structure. The lowest of those, which alternates across the (001) planes, lies within 1 meV per magnetic atom of it, which is too close to rank. The energy that is given for the best other order counts the lowest of the doubled cells too.", "The splittings leave out spin–orbit coupling, and are between each band and the same band of the other spin at its k-point. A mean splitting is over a mesh of 1,009 k-points that is skewed to keep off the planes where symmetry allows no splitting. The largest splitting found in the top 1 eV of the filled states is 0.088 eV, between −1.06 and −0.97 eV from the valence top, at a point near k = (0.33, 0.2, −0.13). Bands are paired in order of energy, which understates a splitting where they cross. Here k is in the reciprocal axes of the conventional cell.", "Its class and wave type belong to the distorted crystal, and can be others in space group I-4, with which the relaxation began.", "The remaining notes are on the crystal's structure and ground state.", "The crystal's relaxation began in space group I-4 with 14 atoms in the primitive cell, and didn't keep that symmetry.", "Against the structure on which the magnetic orders were first compared, the lowest one's relaxation strains the crystal by up to 10.9% and shifts atoms by up to 0.86 Å.", "Without a U, the gap in r²SCAN of a compound with moments on an open d shell can be several times too narrow."]}, "run_times": {"this_property": ["r²SCAN single point with band energies (14 atoms, 8×8×8 k-mesh, bands at 504 k-points, spin-polarised): 5.6 min on 16 vCPUs (Intel Xeon).", "r²SCAN single point, 6 runs (spin-polarised): from 31 s to 62 s (both of those: 28 atoms, 64 k-points) on 16 vCPUs, summing to 4.0 min.", "Together these used 2.6 vCPU-hours."]}}